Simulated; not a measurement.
{"formula": "Sc2ZnGe2", "space_group": "P4/mbm", "property": "plasma frequency and Fermi velocity", "method": {"name": "r²SCAN", "program": "The DFT code and BoltzTraP2 26.3.1", "known_error": "In our tests on 28 metals, its plasma frequencies missed the measured ones by 13% in the median and were mostly too high, most of all in the magnets Fe and FeSn, at 1.7 and 2.6 times the measured."}, "notes": ["BoltzTraP2 interpolated the bands from 1815 irreducible k-points. The sums over the Fermi surface are at 300 K, without spin–orbit coupling. The plasma frequency is Drude's, unscreened. All electrons are taken to have one mean free path λ, which isn't calculated. Correlations that make electrons heavier are left out."], "values": {"plasma_frequency_eV": 3.11, "rms_fermi_velocity_1e5_m_per_s": 4.48, "resistivity_times_mean_free_path_1e-16_ohm_m2": 24.4, "lowest_plasma_frequency_eV": 3.06, "highest_plasma_frequency_eV": 3.14, "resistivity_times_mean_free_path_along_best_axis_1e-16_ohm_m2": 22.3, "resistivity_times_mean_free_path_along_worst_axis_1e-16_ohm_m2": 25.6}, "structure": {"cell": {"a": 6.717, "c": 4.011}, "sites": [["Sc", "4g", 0.1758, 0.6758, 0], ["Zn", "2b", 0, 0, 0.5], ["Ge", "4h", 0.3708, 0.8708, 0.5]], "relaxed_in": "r²SCAN", "starting_structure": "a calculated one, made by putting other elements into a structure from the Materials Project or the Crystallography Open Database and relaxing it with the learned potential PET-OMat"}, "ground_state": {"method": "r²SCAN", "program": "dft", "energy_above_hull_meV_per_atom": 19, "magnetic_order": "none"}, "notes_on_the_results": {"notes": ["The plasma frequency is 3.14 eV in the ab plane and 3.06 along c, with a root mean square of 3.11. On their own k-mesh, these sums have 0.33 states per eV and atom at the Fermi level.", "The resistivity times λ is 25.6 × 10⁻¹⁶ Ω m² in the ab plane and 22.3 along c, with a harmonic mean of 24.4."]}, "run_times": {"this_property": ["r²SCAN single point with band energies (10 atoms, 250 k-points, bands at 54 k-points): 16 s on 4 vCPUs (AMD EPYC).", "r²SCAN single point with band energies, 8 runs (10 atoms, 250 k-points): from 9 s (bands at 120 k-points) to 43 s (bands at 1,815 k-points) on 16 vCPUs (AMD EPYC), summing to 2.2 min.", "BoltzTraP2, band interpolation and Boltzmann transport, 5 runs (10 atoms, 6 bands): from 4 s (288 irreducible k-points) to 24 s (1,815 irreducible k-points) on 4 vCPUs (AMD EPYC), summing to 46 s.", "Together these used 39 vCPU-minutes."]}}